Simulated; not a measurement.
{"formula": "HfN", "space_group": "Fm-3m", "property": "the formation energy and the cohesive energy", "method": {"name": "the RPA on formation and cohesion, starting from the crystal as relaxed in r²SCAN", "program": "VASP 6.6.1", "as_run": ["VASP calculated the energy by the RPA, with exact exchange, on r²SCAN's orbitals, for the structure that r²SCAN relaxed, and moved no atom."], "by_quantity": ["formation energy, cohesive energy: RPA"], "in_general": "Exact exchange plus correlation in the random-phase approximation (RPA), on r²SCAN's orbitals, for the relaxed crystal, its elements and most free atoms, without vibrations. It takes metals and magnets. In our tests it missed 41 measured formation enthalpies by 0.05 eV per atom on average, and r²SCAN by 0.07. Twelve light insulators' cohesive energies were 0.1 to 0.4 eV per atom below the measurements in Goldzak et al. (2022). VASP gives the exchange and correlation energies. In a second check, our DFT code repeats them for the crystal and most elements, but no free atom. Our own scripts combine and extrapolate runs with several cutoffs, k-meshes, boxes and frozen cores.", "caveats": ["The error is judged from the changes with the k-mesh and from tests against a second program. The cohesive energy's error also has an allowance for the free atoms, which is largest, and partly a guess, for an open d shell. Both errors leave out the RPA's own error.", "The RPA's orbitals, r²SCAN's and not PBEsol's, were chosen here partly because they matched measured energies and volumes slightly better, in tests that may have included this crystal."]}, "notes": ["VASP calculated the energy by the RPA, with exact exchange, on r²SCAN's orbitals, for the structure that r²SCAN relaxed, and moved no atom.", "The error is judged from the changes with the k-mesh and from tests against a second program. The cohesive energy's error also has an allowance for the free atoms, which is largest, and partly a guess, for an open d shell. Both errors leave out the RPA's own error. The calculations went as far as 216 k-points for HfN."], "caution": "Some of these results are doubtful; see the notes after them.", "structure": {"cell": {"a": 4.525}, "sites": [["Hf", "4a", 0, 0, 0], ["N", "4b", 0.5, 0.5, 0.5]], "relaxed_in": "r²SCAN", "starting_structure": "a measured one from the Crystallography Open Database"}, "values": {"formation_energy_by_the_RPA_in_eV_per_atom": -1.77, "cohesive_energy_by_the_RPA_in_eV_per_atom": 7.33}, "notes_on_the_results": {"notes": ["Formation energy by the RPA: −1.77 ± 0.03 eV per atom, from hcp Hf (space group P6_3/mmc) and N₂ molecules, whose energies were found beforehand. Solid Hf is as r²SCAN+rVV10 relaxed it.", "r²SCAN itself gives a formation energy of −1.879 eV per atom. In our tests on six d metals' nitrides with a sound measurement, the RPA came within 0.03 eV per atom for TiN and Mo₂N and bound the others 0.05 to 0.20 too weakly, and r²SCAN missed by 0.01 to 0.19, on either side. In a wider test, of 13, the RPA on r²SCAN's orbitals missed by up to 0.39, and r²SCAN by up to 0.26.", "Cohesive energy by the RPA: 7.33 ± 0.14 eV per atom, from free atoms, without zero-point motion. For comparison, it gives 6.3 ± 0.3 for hcp Hf and 4.77 for N₂ molecules, in eV per atom.", "r²SCAN itself gives a cohesive energy of 7.45 eV per atom. On the same structure as the RPA, exact exchange alone gives 4.0 eV per atom. All of these leave out spin–orbit coupling, which lowers a free atom of Hf, whose shell is open. That alone would make a measured cohesive energy lower."], "on_the_method": {"caveats": ["In our tests on six d metals' nitrides with a sound measurement, the RPA came within 0.03 eV per atom for TiN and Mo₂N and bound the others 0.05 to 0.20 too weakly, and r²SCAN missed by 0.01 to 0.19, on either side. In a wider test, of 13, the RPA on r²SCAN's orbitals missed by up to 0.39, and r²SCAN by up to 0.26."], "uncertainty_of_the_calculation": {"formation energy": "0.03 eV per atom", "cohesive energy": "0.14 eV per atom"}}}, "run_times": {"this_calculation": ["Choice of k-meshes: 2 s on 4 vCPUs (Intel Xeon).", "VASP, r²SCAN ground state (2 atoms, 18×18×18 k-mesh): 35 s on 16 vCPUs (AMD EPYC).", "VASP, RPA@r²SCAN total energy with its ground state (2 atoms, 32 k-points, 540 eV cutoff, all bands, 360 eV response cutoff): 84 s on 16 vCPUs (Intel Xeon).", "VASP, RPA@r²SCAN total energy at reduced cutoffs with its ground state, 3 runs (2 atoms, 400 eV cutoff, bands to 220 eV, 150 eV response cutoff): from 34 s (32 k-points) to 88 s (6×6×6 k-mesh) on 16 vCPUs, summing to 2.9 min.", "Together these used 77 vCPU-minutes."]}}